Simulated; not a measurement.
{"series": "Core levels of the products of the adsorption of AlMe3 on the bare (100) faces of group IV", "what_changes": "the crystal", "about": "These values are gathered from the members' own records, and the series may have further members that aren't given here. A pair of members is compared in the methods that have both. The methods disagree on it if two put it in opposite orders, each by more than any stated margin, and it's otherwise too close to tell if one is within that margin. Signs are counted likewise. A percentage is null where the mean size is within the margin. Agreement between methods doesn't show that they're right.", "quantities": [{"quantity": "Al 2p3/2 binding energy from the clean face's vacuum level, in eV", "methods_and_checks": ["Plane-wave PAW DFT in VASP 6.6.1, as the difference of total energies with and without a core hole, corrected on a surface for the hole's periodic images. Each functional takes the same structure, which r²SCAN+rVV10 in our DFT code relaxed, mostly from a learned potential's proposal. Each element's binding energies are tied to one measured line, so the functionals' agreement on their size shows little, and it's their changes between members that test them. The runs have a frozen core, and on our test molecules r²SCAN's 2p shifts of Al, Si, P and S were on average 6 to 7% larger than all-electron PySCF's, by up to 0.6 eV, and some metals' were off by as large a share or more. A small shift whose initial- and final-state parts nearly cancel can be off by a larger one. A member with unlike atoms of an element gives the sort that its note names. Unless the quantity names an element, that atom can be of another element from one member to the next, as the one that binds comes first. Outside metals each face has its own zero, its vacuum level, so a change of binding energy between faces includes that of their potentials, and spectra wouldn't show it as it stands. Members can differ in their site and coverage, and their own records have the known errors."], "members": [{"member": "bare Si(100), with buckled dimers (p(2×2))", "note": "2p3/2 of Al in C2H6Al, bonded to 2 C, and to 2 Si of the surface; its sort is unchecked against measurements", "r²SCAN": 77.28, "HSE06": 77.23, "PBEsol": 77.27}, {"member": "bare Si₀.₅Ge₀.₅(100), with buckled dimers (p(2×2))", "note": "2p3/2 of Al in C2H6Al, bonded to 2 C, and to Ge and Si of the surface; its sort is unchecked against measurements", "r²SCAN": 79.04, "HSE06": 79.04, "PBEsol": 78.82}, {"member": "bare Ge(100), with buckled dimers (p(2×2))", "note": "2p3/2 of Al in C2H6Al, bonded to 2 C, and to Ge of the surface; its sort is unchecked against measurements", "r²SCAN": 77.94, "HSE06": 77.91, "PBEsol": 77.84}], "agreement": {"margin": 0.1, "all methods": {"on_each_member's_sign": {"agree": 3, "disagree": 0}, "on_each_pair's_order": {"agree": 3, "disagree": 0}}, "HSE06 against r²SCAN": {"on_each_member's_sign": {"agree": 3, "disagree": 0}, "on_each_pair's_order": {"agree": 3, "disagree": 0}, "mean_difference": -0.0267, "mean_absolute_difference_as_percent_of_the_mean_size": 0.0, "mean_absolute_difference_in_changes_between_members_as_percent_of_their_mean_size": 2.8}, "PBEsol against r²SCAN": {"on_each_member's_sign": {"agree": 3, "disagree": 0}, "on_each_pair's_order": {"agree": 3, "disagree": 0}, "mean_difference": -0.11, "mean_absolute_difference_as_percent_of_the_mean_size": 0.1, "mean_absolute_difference_in_changes_between_members_as_percent_of_their_mean_size": 11.9}}}, {"quantity": "shift from free AlMe3's Al bonded to 3 C, in eV", "methods_and_checks": ["Plane-wave PAW DFT in VASP 6.6.1, as the difference of total energies with and without a core hole, corrected on a surface for the hole's periodic images. Each functional takes the same structure, which r²SCAN+rVV10 in our DFT code relaxed, mostly from a learned potential's proposal. Each element's binding energies are tied to one measured line, so the functionals' agreement on their size shows little, and it's their changes between members that test them. The runs have a frozen core, and on our test molecules r²SCAN's 2p shifts of Al, Si, P and S were on average 6 to 7% larger than all-electron PySCF's, by up to 0.6 eV, and some metals' were off by as large a share or more. A small shift whose initial- and final-state parts nearly cancel can be off by a larger one. A member with unlike atoms of an element gives the sort that its note names. Unless the quantity names an element, that atom can be of another element from one member to the next, as the one that binds comes first. Outside metals each face has its own zero, its vacuum level, so a change of binding energy between faces includes that of their potentials, and spectra wouldn't show it as it stands. Members can differ in their site and coverage, and their own records have the known errors."], "members": [{"member": "bare Si(100), with buckled dimers (p(2×2))", "note": "2p3/2 of Al in C2H6Al, bonded to 2 C, and to 2 Si of the surface; counted from free AlMe3's Al bonded to 3 C; its sort is unchecked against measurements", "r²SCAN": -2.06, "HSE06": -2.07, "PBEsol": -2.05}, {"member": "bare Si₀.₅Ge₀.₅(100), with buckled dimers (p(2×2))", "note": "2p3/2 of Al in C2H6Al, bonded to 2 C, and to Ge and Si of the surface; counted from free AlMe3's Al bonded to 3 C; its sort is unchecked against measurements", "r²SCAN": -0.3, "HSE06": -0.26, "PBEsol": -0.49}, {"member": "bare Ge(100), with buckled dimers (p(2×2))", "note": "2p3/2 of Al in C2H6Al, bonded to 2 C, and to Ge of the surface; counted from free AlMe3's Al bonded to 3 C; its sort is unchecked against measurements", "r²SCAN": -1.4, "HSE06": -1.4, "PBEsol": -1.48}], "agreement": {"margin": 0.1, "all methods": {"on_each_member's_sign": {"agree": 3, "disagree": 0}, "on_each_pair's_order": {"agree": 3, "disagree": 0}}, "HSE06 against r²SCAN": {"on_each_member's_sign": {"agree": 3, "disagree": 0}, "on_each_pair's_order": {"agree": 3, "disagree": 0}, "mean_difference": 0.01, "mean_absolute_difference_as_percent_of_the_mean_size": 1.3, "mean_absolute_difference_in_changes_between_members_as_percent_of_their_mean_size": 2.8}, "PBEsol against r²SCAN": {"on_each_member's_sign": {"agree": 3, "disagree": 0}, "on_each_pair's_order": {"agree": 3, "disagree": 0}, "mean_difference": -0.0867, "mean_absolute_difference_as_percent_of_the_mean_size": 7.4, "mean_absolute_difference_in_changes_between_members_as_percent_of_their_mean_size": 11.4}}}, {"quantity": "C 1s binding energy from the clean face's vacuum level, in eV", "methods_and_checks": ["Plane-wave PAW DFT in VASP 6.6.1, as the difference of total energies with and without a core hole, corrected on a surface for the hole's periodic images. Each functional takes the same structure, which r²SCAN+rVV10 in our DFT code relaxed, mostly from a learned potential's proposal. Each element's binding energies are tied to one measured line, so the functionals' agreement on their size shows little, and it's their changes between members that test them. The runs have a frozen core, and on our test molecules r²SCAN's 2p shifts of Al, Si, P and S were on average 6 to 7% larger than all-electron PySCF's, by up to 0.6 eV, and some metals' were off by as large a share or more. A small shift whose initial- and final-state parts nearly cancel can be off by a larger one. A member with unlike atoms of an element gives the sort that its note names. Unless the quantity names an element, that atom can be of another element from one member to the next, as the one that binds comes first. Outside metals each face has its own zero, its vacuum level, so a change of binding energy between faces includes that of their potentials, and spectra wouldn't show it as it stands. Members can differ in their site and coverage, and their own records have the known errors."], "members": [{"member": "bare Si(100), with buckled dimers (p(2×2))", "note": "1s of C in CH3, bonded to 3 H, and to Si of the surface; its sort is unchecked against measurements", "r²SCAN": 288.92, "HSE06": 288.91, "PBEsol": 288.9}, {"member": "bare Si₀.₅Ge₀.₅(100), with buckled dimers (p(2×2))", "note": "1s of C in CH3, bonded to 3 H, and to Si of the surface; its sort is unchecked against measurements", "r²SCAN": 288.84, "HSE06": 288.81, "PBEsol": 288.83}, {"member": "bare Ge(100), with buckled dimers (p(2×2))", "note": "1s of C in CH3, bonded to 3 H, and to Ge of the surface; its sort is unchecked against measurements", "r²SCAN": 288.57, "HSE06": 288.56, "PBEsol": 288.59}], "agreement": {"margin": 0.1, "all methods": {"on_each_member's_sign": {"agree": 3, "disagree": 0}, "on_each_pair's_order": {"agree": 2, "disagree": 0, "too_close_to_tell": 1}}, "HSE06 against r²SCAN": {"on_each_member's_sign": {"agree": 3, "disagree": 0}, "on_each_pair's_order": {"agree": 2, "disagree": 0, "too_close_to_tell": 1}, "mean_difference": -0.0167, "mean_absolute_difference_as_percent_of_the_mean_size": 0.0, "mean_absolute_difference_in_changes_between_members_as_percent_of_their_mean_size": 5.7}, "PBEsol against r²SCAN": {"on_each_member's_sign": {"agree": 3, "disagree": 0}, "on_each_pair's_order": {"agree": 2, "disagree": 0, "too_close_to_tell": 1}, "mean_difference": -0.00333, "mean_absolute_difference_as_percent_of_the_mean_size": 0.0, "mean_absolute_difference_in_changes_between_members_as_percent_of_their_mean_size": 11.4}}}, {"quantity": "shift from free AlMe3's C bonded to 3 H and Al, in eV", "methods_and_checks": ["Plane-wave PAW DFT in VASP 6.6.1, as the difference of total energies with and without a core hole, corrected on a surface for the hole's periodic images. Each functional takes the same structure, which r²SCAN+rVV10 in our DFT code relaxed, mostly from a learned potential's proposal. Each element's binding energies are tied to one measured line, so the functionals' agreement on their size shows little, and it's their changes between members that test them. The runs have a frozen core, and on our test molecules r²SCAN's 2p shifts of Al, Si, P and S were on average 6 to 7% larger than all-electron PySCF's, by up to 0.6 eV, and some metals' were off by as large a share or more. A small shift whose initial- and final-state parts nearly cancel can be off by a larger one. A member with unlike atoms of an element gives the sort that its note names. Unless the quantity names an element, that atom can be of another element from one member to the next, as the one that binds comes first. Outside metals each face has its own zero, its vacuum level, so a change of binding energy between faces includes that of their potentials, and spectra wouldn't show it as it stands. Members can differ in their site and coverage, and their own records have the known errors."], "members": [{"member": "bare Si(100), with buckled dimers (p(2×2))", "note": "1s of C in CH3, bonded to 3 H, and to Si of the surface; counted from free AlMe3's C bonded to 3 H and Al; its sort is unchecked against measurements", "r²SCAN": -0.54, "HSE06": -0.57, "PBEsol": -0.64}, {"member": "bare Si₀.₅Ge₀.₅(100), with buckled dimers (p(2×2))", "note": "1s of C in CH3, bonded to 3 H, and to Si of the surface; counted from free AlMe3's C bonded to 3 H and Al; its sort is unchecked against measurements", "r²SCAN": -0.61, "HSE06": -0.67, "PBEsol": -0.71}, {"member": "bare Ge(100), with buckled dimers (p(2×2))", "note": "1s of C in CH3, bonded to 3 H, and to Ge of the surface; counted from free AlMe3's C bonded to 3 H and Al; its sort is unchecked against measurements", "r²SCAN": -0.88, "HSE06": -0.92, "PBEsol": -0.95}], "agreement": {"margin": 0.1, "all methods": {"on_each_member's_sign": {"agree": 3, "disagree": 0}, "on_each_pair's_order": {"agree": 2, "disagree": 0, "too_close_to_tell": 1}}, "HSE06 against r²SCAN": {"on_each_member's_sign": {"agree": 3, "disagree": 0}, "on_each_pair's_order": {"agree": 2, "disagree": 0, "too_close_to_tell": 1}, "mean_difference": -0.0433, "mean_absolute_difference_as_percent_of_the_mean_size": 6.4, "mean_absolute_difference_in_changes_between_members_as_percent_of_their_mean_size": 8.8}, "PBEsol against r²SCAN": {"on_each_member's_sign": {"agree": 3, "disagree": 0}, "on_each_pair's_order": {"agree": 2, "disagree": 0, "too_close_to_tell": 1}, "mean_difference": -0.09, "mean_absolute_difference_as_percent_of_the_mean_size": 13.3, "mean_absolute_difference_in_changes_between_members_as_percent_of_their_mean_size": 8.8}}}, {"quantity": "shift from the substrate's own line, of a surface atom that the species has changed, in eV", "methods_and_checks": ["Plane-wave PAW DFT in VASP 6.6.1, as the difference of total energies with and without a core hole, corrected on a surface for the hole's periodic images. Each functional takes the same structure, which r²SCAN+rVV10 in our DFT code relaxed, mostly from a learned potential's proposal. Each element's binding energies are tied to one measured line, so the functionals' agreement on their size shows little, and it's their changes between members that test them. The runs have a frozen core, and on our test molecules r²SCAN's 2p shifts of Al, Si, P and S were on average 6 to 7% larger than all-electron PySCF's, by up to 0.6 eV, and some metals' were off by as large a share or more. A small shift whose initial- and final-state parts nearly cancel can be off by a larger one. A member with unlike atoms of an element gives the sort that its note names. Unless the quantity names an element, that atom can be of another element from one member to the next, as the one that binds comes first. Outside metals each face has its own zero, its vacuum level, so a change of binding energy between faces includes that of their potentials, and spectra wouldn't show it as it stands. Members can differ in their site and coverage, and their own records have the known errors."], "members": [{"member": "bare Si(100), with buckled dimers (p(2×2))", "note": "2p3/2 of surface Si bonded to 3 Si, and to C of the species; its sort is unchecked against measurements", "r²SCAN": 0.23, "HSE06": 0.23, "PBEsol": 0.19}, {"member": "bare Si₀.₅Ge₀.₅(100), with buckled dimers (p(2×2))", "note": "2p3/2 of surface Si bonded to 3 Ge, and to C of the species; its sort is unchecked against measurements", "r²SCAN": 0.14, "HSE06": 0.14, "PBEsol": 0.12}, {"member": "bare Ge(100), with buckled dimers (p(2×2))", "note": "3d5/2 of surface Ge bonded to 3 Ge, and to C of the species; its sort is unchecked against measurements", "r²SCAN": -0.05, "HSE06": -0.03, "PBEsol": -0.05}], "agreement": {"margin": 0.1, "all methods": {"on_each_member's_sign": {"agree": 2, "disagree": 0, "too_close_to_tell": 1}, "on_each_pair's_order": {"agree": 2, "disagree": 0, "too_close_to_tell": 1}}, "HSE06 against r²SCAN": {"on_each_member's_sign": {"agree": 2, "disagree": 0, "too_close_to_tell": 1}, "on_each_pair's_order": {"agree": 2, "disagree": 0, "too_close_to_tell": 1}, "mean_difference": 0.00667, "mean_absolute_difference_as_percent_of_the_mean_size": 4.8, "mean_absolute_difference_in_changes_between_members_as_percent_of_their_mean_size": 7.1}, "PBEsol against r²SCAN": {"on_each_member's_sign": {"agree": 2, "disagree": 0, "too_close_to_tell": 1}, "on_each_pair's_order": {"agree": 2, "disagree": 0, "too_close_to_tell": 1}, "mean_difference": -0.02, "mean_absolute_difference_as_percent_of_the_mean_size": 14.3, "mean_absolute_difference_in_changes_between_members_as_percent_of_their_mean_size": 14.3}}}]}